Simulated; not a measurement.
{"fragment": "CH3N(CH2)CH3", "formula": "C3H8N", "face": "Al₃Ta(110)", "about": "Part of a network of reactions for the thermal atomic layer deposition of Al3Ta on itself. The slab was cut from the crystal at rev-vdW-DF2's lattice (a = 3.846, c = 8.550 Å), and is 8.1 Å thick, with its lowest 57% of atoms held and Al outermost. In rev-vdW-DF2 it had the lowest surface energy of 23 endings of 9 low-index faces that aren't polar, each in its smallest cell, at chemical potentials midway between those of the film's equilibria with its two neighbouring solids. In rev-vdW-DF2's tests of this slab with Cl, CO and an adatom, a finer k-mesh than the energies' moved an energy of adsorption by up to 0.01 eV (0.7%), a wider cell (where the site was the same) by 0.01 eV (0.6%), and more held layers by 0.04 eV (2.3%), where the percentages are of those energies' mean size.", "method": "Plane-wave PAW DFT. rev-vdW-DF2 made the structures and vibrations, from starts that learned potentials proposed, and r²SCAN+rVV10, optB88-vdW and RPBE are single points on those structures. optB88-vdW is close kin to rev-vdW-DF2, so their agreement shows little, and RPBE has no dispersion, so it binds large fragments too weakly. A star marks what is adsorbed. Each fragment is alone in its cell on a clean face, where a film that grows is crowded and rough. Energies are electronic, with no zero-point energy unless they say so. The slab is Al66Ta18, with its lowest 48 atoms held, in a cell of 1.40 nm² by 25 Å, with a dipole correction. Its k-mesh is 2×2 shifted for structures and 3×3 for energies, which are extrapolated from a Gaussian smearing of 0.2 eV. Each energy had a search for lower electronic states. rev-vdW-DF2's also tested for a magnet, and the other methods have spin only where it found one. Free molecules and solids were relaxed in rev-vdW-DF2 too, in cells and meshes of their own, and each method has one cutoff for them and the slab. Atoms count as bonded within 1.22 times the sum of their covalent radii plus 0.1 Å, and hollows of different stacking aren't told apart. Wavenumbers are with the slab held still, so by the reduced mass the stretch of a bond to one of its atoms is too low, by up to about half where that atom is much the lighter.", "search": "The learned potential PET-MAD relaxed 112 starts, which were made by docking it at random sites. It then tried 64 changes to the lowest. Another learned potential relaxed 144 more starts. DFT relaxed 3 of the proposed structures.", "known_errors": ["Against 9 binding energies of H, O and small molecules on Ru, Rh and Ir, derived from measurements, the mean absolute error was 0.33 eV (29% of the mean size) in rev-vdW-DF2, 0.49 (43%) in r²SCAN+rVV10, 0.33 (29%) in optB88-vdW and 0.29 (25%) in RPBE. In rev-vdW-DF2, all of them were too strong. RPBE's error is mostly that of NH₃ and two alkanes, which it binds too weakly or not at all. In rev-vdW-DF2, 7 differences between them of over 0.2 eV (0.61 on average) were 25% off, and 100% had the right sign. So rev-vdW-DF2 missed our pass mark (0.2 eV and 25%, with differences under 50% off and 85% right in sign). Trends between faces are barely tested. No measured case had a halogen, a precursor or a large ligand, or was on Mo or a compound.", "A random 75 early fragments were searched again, about three times as hard and from another seed. In rev-vdW-DF2 that found a state over 0.1 eV lower (3% of a mean formation energy) in 6 of them, by at most 0.8 eV. The larger ones among them had had about 50 to 65 starts on PET-MAD, where later ones have 112."], "formation_energy_eV": {"reaction": "3 CH4(g) + NH3(g) → CH3N(CH2)CH3* + 3.5 H2(g)", "rev-vdW-DF2": 1.81, "r²SCAN+rVV10": 2.13, "optB88-vdW": 1.71, "RPBE": 3.16, "range": "1.45 eV, 66% of their mean size (0.42 eV without RPBE)", "signs": "agree"}, "in_rev-vdW-DF2": {"bonded": "C to 1 Al; N to 1 Al", "bonds_to_the_slab_Å": {"C1–Al(s)": [2.06], "N4–Al(s)": [2.07]}, "own_bonds_Å": {"C1–N4": 1.51, "N4–C5": 1.48, "N4–C9": 1.48}, "bader_charge_e": -0.83, "bader_charges_e": {"C1": -0.35, "N4": -1.14, "C5": 0.29, "C9": 0.28}, "work_function_eV": {"clean": 4.01, "with_it": 3.57}, "largest_move_of_a_slab_atom_Å": 0.2, "structure_Å": "C1 0.00 0.00 2.06; H2 0.07 -1.09 2.16; H3 0.53 0.45 2.92; N4 -1.46 0.37 2.12; C5 -2.24 -0.60 2.92; H6 -1.84 -0.66 3.95; H7 -3.30 -0.30 2.95; H8 -2.18 -1.59 2.44; C9 -1.61 1.72 2.72; H10 -1.27 1.70 3.77; H11 -1.00 2.43 2.14; H12 -2.66 2.03 2.67; Al(s) 0.78 0.42 0.20; Al(s) -1.99 0.44 0.12"}, "run_times": ["a search for a fragment's poses with the learned potential PET-MAD (96 atoms): 439 s on 16 vCPUs (AMD EPYC).", "relaxations with a learned potential, and not DFT (96 atoms): 36 s on one shared H100.", "rev-vdW-DF2 relaxation of a slab, 4 runs (84 to 96 atoms): 35 to 172 s each on 16 vCPUs (AMD EPYC).", "rev-vdW-DF2 single point on a slab, with a search for lower electronic states, 3 runs (84 to 96 atoms): 18 to 273 s each on 16 vCPUs (AMD EPYC).", "r²SCAN+rVV10 single point on a slab, with a search for lower electronic states, 2 runs (84 to 96 atoms): 126 to 141 s each on 16 vCPUs (AMD EPYC).", "optB88-vdW single point on a slab, with a search for lower electronic states, 2 runs (84 to 96 atoms): 29 to 78 s each on 16 vCPUs (AMD EPYC, Intel Xeon).", "RPBE single point on a slab, with a search for lower electronic states, 2 runs (84 to 96 atoms): 28 to 38 s each on 16 vCPUs (AMD EPYC).", "rev-vdW-DF2 force constants of an adsorbate by finite differences in the DFT code, 2 runs (96 atoms): 880 to 2,167 s each on 16 vCPUs (AMD EPYC, Intel Xeon)."]}